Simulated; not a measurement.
{"formula": "ScNbMn4", "space_group": "R3m", "property": "electric field gradients and quadrupole couplings", "method": {"name": "r²SCAN", "program": "dft", "known_error": "In our tests on 74 crystals, none a known magnet or with a U, 83 quadrupole couplings lay typically 10% from the measured ones, but small ones can be far off, and in four salts with nearly degenerate d orbitals Fe's Mössbauer splittings were mostly 1.6 to 3 times too large."}, "notes": ["The gradients are for atoms at rest. Vzz is the tensor's principal value of largest size. A coupling is the size of eQVzz/h, for the isotope's tabulated quadrupole moment Q (Stone, IAEA, INDC(NDS)-0833, 2021). A site's number counts its element's sites in the structure's order.", "The gradients are those of the magnetic state, whose order, uneven filling of the orbitals or slight distortion can give a site a gradient or an asymmetry that the structure's symmetry forbids. Where it makes a site's atoms differ, the largest is given. An NQR line leaves out the hyperfine field of that order, which would split it.", "The remaining notes are on the crystal's structure and ground state.", "r²SCAN can give a metal moments that are too large, or that the real one lacks, and can choose the wrong order.", "r²SCAN's large moments on Mn made several metals' volumes over 5% too large in our tests."], "caution": "Some of these results are doubtful; see the notes after them.", "structure": {"cell": {"a": 5.201, "c": 12.012}, "sites": [["Sc", "3a", 0, 0, 0], ["Nb", "3a", 0, 0, 0.251], ["Mn", "3a", 0, 0, 0.6288], ["Mn", "9b", 0.167, 0.833, 0.4628]], "relaxed_in": "r²SCAN", "starting_structure": "a calculated one from the Open Quantum Materials Database"}, "values": {"sites": {"Sc": {"Vzz_1e21_V_per_m2": -1.31, "asymmetry": 0.0, "isotope": "45Sc", "quadrupole_coupling_size_MHz": 6.98, "highest_NQR_line_MHz": 1.5}, "Nb": {"Vzz_1e21_V_per_m2": -2.44, "asymmetry": 0.0, "Vzz_axis": "along c (towards a neighbouring Sc)", "isotope": "93Nb", "quadrupole_coupling_size_MHz": 18.9, "highest_NQR_line_MHz": 3.14}, "Mn1": {"Vzz_1e21_V_per_m2": -1.8, "asymmetry": 0.0, "isotope": "55Mn", "quadrupole_coupling_size_MHz": 14.3, "highest_NQR_line_MHz": 4.3}, "Mn2": {"Vzz_1e21_V_per_m2": -2.69, "asymmetry": 0.08, "isotope": "55Mn", "quadrupole_coupling_size_MHz": 21.5, "highest_NQR_line_MHz": 6.44}}}, "ground_state": {"method": "r²SCAN", "program": "dft", "energy_above_hull_meV_per_atom": 50, "magnetic_order": "ferrimagnetic"}, "notes_on_the_results": {"notes": ["By Löwdin's projections, Nb's d orbitals hold 4.49 electrons, and dxy + dx²−y² − (dxz + dyz)/2 − dz² is −0.01, with z along the axis of Vzz. These counts move charge from anions to cations, so they compare only between sites with like neighbours, and to about 0.03 electron. A positive imbalance makes Vzz more positive, but uneven p orbitals, which aren't counted, often outweigh it.", "At Sc, Mn1 and Mn2, a coarser mesh of k-points may change the gradient by up to a quarter, or by 0.04 × 10²¹ V/m² where it is small.", "The remaining notes are on the crystal's structure and ground state.", "The crystal's relaxation began in space group F-43m with 6 atoms in the primitive cell, and didn't keep that symmetry.", "Against the structure on which the magnetic orders were first compared, the lowest one's relaxation strains the crystal by up to 4.0%."]}, "run_times": {"this_property": ["r²SCAN single point with electric field gradients, 2 runs (6 atoms, spin-polarised): 57 s (13×13×13 k-mesh) and 90 s (16×16×16 k-mesh) on 16 vCPUs (AMD EPYC).", "r²SCAN single point (6 atoms, 1,024 k-points, spin-polarised): 1.8 min on 4 vCPUs (AMD EPYC).", "Together these used 46 vCPU-minutes."]}}